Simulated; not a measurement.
{"formula": "Ti3Fe8In", "space_group": "R3m", "property": "orbital make-up of the electronic states", "method": {"name": "r²SCAN, with Löwdin's projections of the states", "program": "our DFT code", "known_error": "In our tests on 61 crystals, our DFT code and VASP agreed within 0.05 eV on a centre and 1 point on a share nine times in ten, but another choice of orbitals often changes a share by 10 to 60% of itself, and typically moves a centre by 0.1 eV, or by 0.3 for an early metal's d and 0.7 for a metal's p."}, "notes": ["Our DFT code projects the states on free atoms' orbitals, made orthogonal by Löwdin's method, and our own script averages over energy, so counts and shares are approximate.", "A shell's centre is the mean energy of the middle 80% of its filled states, over all its element's atoms, and its marks are the means around their 10% and 90% points. Its count includes its share of the bonds, so a formally empty shell has one too.", "Energies are from the Fermi level, and states are counted down to −12 eV, or −17 for Ti 3d, In 5s and In 5p. A shell may have gaps between its marks, so its centre is a mean and needn't be a level. Weight in a distant band can pull a mark far out, and the centre too.", "Densities of states are of both spins, and are converged to about 5%, except beside narrow peaks and in dips. Those at the Fermi level are averaged over about 0.1 eV, so beside a steep edge they take in its tail.", "The rest of the states lies in shells that aren't named, such as most elements' outer s, or in no orbital, as between the atoms. Most metals' empty p shells aren't projected on, so their neighbours' counts and shares take in part of that weight.", "These states are calculated without spin–orbit coupling, which would split In 5p.", "The remaining notes are on the crystal's structure and ground state.", "r²SCAN puts the magnetic metals Cr, Fe and Co too low in energy beside many of their compounds, so one that has been made can seem unstable, most of all where that element is among its competing phases.", "r²SCAN can give a metal moments that are too large, or that the real one lacks, and can choose the wrong order."], "values": {"filled_shells": {"Ti 3d": {"electrons_per_atom": 2.9, "centre_eV": -1.92, "lower_mark_eV": -4.1, "upper_mark_eV": -0.5}, "Fe 3d": {"electrons_per_atom": 6.8, "centre_eV": -2.55, "lower_mark_eV": -4.3, "upper_mark_eV": -0.9}, "In 5s": {"electrons_per_atom": 1.3, "centre_eV": -6.74, "lower_mark_eV": -8.6, "upper_mark_eV": -2.3}, "In 5p": {"electrons_per_atom": 2.8, "centre_eV": -3.58, "lower_mark_eV": -6.0, "upper_mark_eV": -1.0}}, "states_at_the_fermi_level_per_eV_per_atom": 0.5, "mean_states_per_eV_per_atom_in_ranges_from_the_fermi_level": {"−1.5 to 0 eV": 1.1, "−0.3 to 0 eV": 0.54, "0 to 0.3 eV": 0.62, "0 to 1.5 eV": 0.89}, "shares_at_the_fermi_level_percent": {"Fe 3d": 51, "Ti 3d": 24, "In 5p": 6, "In 5s": 1, "the rest": 17}, "states_at_the_fermi_level_per_eV_per_atom_of_its_element": {"Ti 3d": 0.49, "Fe 3d": 0.39, "In 5s": 0.035, "In 5p": 0.38}}, "structure": {"cell": {"a": 4.86, "c": 23.892}, "sites": [["Ti", "3a", 0, 0, 0], ["Ti", "3a", 0, 0, 0.1251], ["Ti", "3a", 0, 0, 0.4999], ["Fe", "3a", 0, 0, 0.3123], ["Fe", "3a", 0, 0, 0.8118], ["Fe", "9b", 0.1661, 0.8339, 0.3966], ["Fe", "9b", 0.1677, 0.8323, 0.8941], ["In", "3a", 0, 0, 0.6248]], "relaxed_in": "r²SCAN", "starting_structure": "a guess, made by putting other elements into a structure that a learned potential had relaxed, and scaling its cell"}, "ground_state": {"method": "r²SCAN", "program": "our DFT code", "energy_above_hull_meV_per_atom": 9, "magnetic_order": "ferrimagnetic"}, "notes_on_the_results": {"notes": ["Within 1.5 eV of the Fermi level the density of states, per eV and atom and averaged over about 0.1 eV, is highest (2.02) at −1.40 eV. Within 1.5 eV of the Fermi level it is lowest (0.49) at −0.05 eV."]}, "run_times": {"this_property": ["Our DFT code, r²SCAN single point with density of states (12 atoms, 9×9×9 k-mesh, 16×16×16 k-mesh for the density of states, spin-polarised): 5.6 min on 16 vCPUs (Intel Xeon)."]}}